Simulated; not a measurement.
{"material": "amorphous Sb₅₁Ge₁₇Se₂₆Te₆", "nominal_atomic_percent": {"Ge": 17.0, "Sb": 51.0, "Se": 26.0, "Te": 6.0}, "how_its_cells_were_made": "A learned potential (a NEP) cooled 6 melts of about 100 atoms (starting temperature 1200 K) at 0.7 K/ps, under 0.3 GPa, and another, PET-MAD, annealed them. VASP, in r²SCAN+rVV10 without spin, then relaxed each glass's atoms and volume at 0 K. The melts were cooled under a load, which was chosen to bring six trial glasses near their measured densities. So fast a quench leaves more disorder than a real glass has, and the composition may really crystallise or unmix.", "cell": "Number 4 of 6. One cell's values scatter about the glass's.", "atoms_in_the_cell": {"Ge": 17, "Sb": 52, "Se": 26, "Te": 6}, "structure": {"method": "A learned potential's quench, last relaxed in r²SCAN+rVV10 by our DFT code.", "cubic_cell_side_angstrom": 14.443, "positions_angstrom": {"Ge": [[5.79, 4.81, 0.17], [10.37, 14.16, 5.39], [3.98, 10.08, 2.41], [8.65, 1.3, 2.12], [13.29, 5.17, 2.85], [4.86, 12.57, 2.2], [2.74, 7.43, 11.46], [9.94, 0.07, 9.54], [12.83, 1.88, 8.08], [13.38, 12.47, 2.62], [11.0, 4.39, 3.43], [4.97, 2.22, 3.26], [3.8, 2.27, 6.15], [7.19, 13.5, 13.43], [9.94, 9.97, 0.72], [8.68, 6.33, 10.49], [1.23, 0.53, 4.62]], "Sb": [[14.3, 6.69, 5.21], [6.06, 6.81, 10.86], [5.29, 4.07, 10.78], [9.85, 12.7, 7.57], [1.78, 0.05, 9.29], [2.13, 4.91, 5.26], [12.44, 6.36, 0.42], [12.77, 7.71, 9.59], [7.56, 7.55, 2.21], [2.82, 2.66, 1.59], [9.62, 9.93, 9.16], [8.27, 9.65, 12.98], [3.87, 5.91, 3.24], [9.7, 6.07, 13.94], [8.53, 11.72, 2.25], [14.15, 14.15, 13.81], [6.21, 7.46, 14.13], [2.03, 6.66, 1.17], [1.16, 10.32, 9.97], [13.39, 1.97, 12.12], [3.64, 8.74, 0.07], [14.33, 5.66, 12.71], [1.56, 9.66, 3.56], [0.71, 3.14, 3.43], [6.81, 3.05, 8.51], [2.41, 0.67, 13.95], [7.04, 4.75, 2.82], [10.25, 8.21, 11.5], [8.18, 5.81, 5.35], [12.44, 5.0, 10.56], [9.86, 3.43, 5.66], [3.1, 9.12, 5.99], [10.88, 7.95, 7.42], [9.51, 4.13, 11.81], [11.98, 8.71, 2.06], [7.11, 13.77, 7.56], [5.41, 8.43, 3.99], [13.03, 0.6, 1.87], [0.67, 8.24, 7.73], [13.8, 10.61, 0.72], [4.05, 11.83, 6.46], [3.12, 4.62, 13.93], [14.38, 4.04, 8.54], [8.19, 1.24, 4.73], [5.74, 11.5, 8.81], [11.05, 13.45, 11.74], [3.71, 11.75, 12.77], [7.78, 10.17, 4.63], [4.83, 7.44, 8.3], [9.37, 3.81, 1.44], [13.1, 12.02, 7.42], [10.4, 14.08, 0.93]], "Se": [[6.39, 12.32, 5.02], [6.93, 3.46, 12.73], [0.84, 12.18, 4.09], [3.73, 9.51, 10.43], [1.48, 1.59, 6.9], [10.45, 6.67, 3.95], [4.77, 1.37, 8.27], [13.73, 3.49, 14.2], [9.29, 5.87, 8.26], [3.79, 0.27, 4.42], [10.3, 1.13, 13.24], [1.39, 12.15, 7.75], [13.56, 0.02, 9.45], [11.64, 11.2, 13.85], [1.52, 12.68, 11.62], [7.65, 0.57, 10.02], [6.37, 11.46, 0.37], [2.75, 12.77, 0.72], [7.17, 9.47, 8.01], [13.11, 9.68, 6.32], [5.19, 13.67, 11.94], [12.84, 4.96, 6.46], [2.45, 6.33, 9.09], [8.75, 12.04, 11.75], [10.64, 2.26, 8.94], [0.56, 8.53, 12.02]], "Te": [[11.1, 11.94, 4.01], [6.22, 1.0, 1.15], [1.52, 2.56, 10.99], [5.5, 5.04, 6.75], [12.58, 1.17, 5.5], [12.52, 11.0, 10.01]]}}, "density": {"method": "The volume that VASP's r²SCAN+rVV10 gave after the learned potential's quench.", "known_error": "It was about 4% under the measured density in 32 chalcogenide glasses and films.", "g_per_cm3": 5.72}, "thermal_conductivity": {"method": "Calculated by the harmonic theory of Allen and Feldman, in r²SCAN+rVV10 without spin, by our plane-wave PAW DFT code. That relaxed the cell's atoms again at its volume, to 0.003 eV/Å, and found its force constants by perturbation theory, at 300 eV and Γ. They were interpolated to 4×4×4 wavevectors. The long-ranged forces of the Born charges are left out in this cell, where the filled and empty levels at that k-point, which may be a defect's, lie within 0.5 eV, and the levels there are smeared by 0.05 eV. A mode's diffusivity sums its couplings to the others by the heat flux, and we gave that sum's delta function a Gaussian's standard deviation of 0.33 meV, which is four spacings of the lower half of the modes. The modes have Bose–Einstein statistics, and the structure is frozen at every temperature. Anharmonicity, the long free paths of sound waves, any electrons' heat and a film's interfaces are left out.", "known_error": "It usually reads low, and it failed its check on changes. For about 35 chalcogenide glasses and films at room temperature, it gave a median of about 0.75 of the measured value, and 0.6 to 1.15 for eight in ten. Most bulk selenides read about 0.7, as did Ge₂Sb₂Te₅, the best-measured film, while one laboratory's films and two Te-rich glasses mostly read high. It followed the changes among bulk Ge–Ga–Se glasses, but among like tellurides it did worse than assuming none. Other temperatures are unchecked, and many such glasses soften or crystallise below 600 K.", "at_300_k_w_per_m_k": 0.196, "along_x_y_and_z_at_300_k_w_per_m_k": [0.205, 0.197, 0.186], "by_temperature_w_per_m_k": {"100 K": 0.181, "150 K": 0.19, "200 K": 0.194, "250 K": 0.195, "300 K": 0.196, "400 K": 0.197, "500 K": 0.198, "600 K": 0.198}}, "run_times": ["r²SCAN+rVV10 relaxation, perturbation theory and Allen–Feldman sums in our DFT code (101 atoms): 965 s on 16 vCPUs (AMD EPYC)."]}